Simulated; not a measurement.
{"formula": "Sc6Pt2O", "space_group": "P2_1/c", "property": "Bader charges", "method": {"name": "r²SCAN, with Bader's analysis of the density", "program": "our DFT code", "known_error": "In our tests on over 100 crystals, our DFT code's and VASP's mean charges of an element differed by 0.01 e in the median, and by about 0.3 e at most, in perchlorates, where our DFT code's match a calculation with all the electrons."}, "notes": ["Sites are numbered by element in the order of the structure's list, and are given only where an element's atoms differ by 0.05 e or more.", "A Bader charge is not an oxidation state: in a salt it's usually smaller, and in an alloy it also counts how the atoms share the space.", "Our own script averages the atoms' charges, and gives any maximum of the density on a bond between two like atoms of a non-metal or metalloid to those atoms.", "Electrons between the atoms, as in an electride, count as an atom's unless the density has a maximum there.", "The values leave out spin–orbit coupling."], "structure": {"cell": {"a": 5.919, "b": 8.177, "c": 8.292, "beta": 123.9}, "sites": [["Sc", "4e", 0.1823, 0.0349, 0.3231], ["Sc", "4e", 0.2216, 0.741, 0.5649], ["Sc", "4e", 0.3447, 0.1353, 0.0321], ["Pt", "4e", 0.2693, 0.0725, 0.6818], ["O", "2a", 0, 0, 0]], "relaxed_in": "r²SCAN", "starting_structure": "a calculated one from the Alexandria database"}, "values": {"mean_charges_e": {"Sc": 1.35, "Pt": -3.26, "O": -1.56}, "charges_of_unlike_sites_e": {"Sc1": 1.31, "Sc2": 1.29, "Sc3": 1.44}, "mean_basin_volumes_Å3": {"Sc": 13.3, "Pt": 37.1, "O": 12.7}}, "ground_state": {"method": "r²SCAN", "program": "our DFT code", "energy_above_hull_meV_per_atom": 38, "magnetic_order": "none"}, "run_times": {"this_property": ["Our DFT code, r²SCAN single point with Bader charges (18 atoms, 252 k-points): 26 s on 16 vCPUs (AMD EPYC)."]}}